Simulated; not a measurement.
{"material": "amorphous Sb₂₈Ge₂₁Si₆Te₄₅", "nominal_atomic_percent": {"Ge": 21.0, "Sb": 28.0, "Si": 6.0, "Te": 45.0}, "how_its_cells_were_made": "A learned potential (a NEP) cooled 6 melts of about 100 atoms (starting temperature 1200 K) at 0.7 K/ps, under 0.3 GPa, and another, PET-MAD, annealed them. VASP, in r²SCAN+rVV10 without spin, then relaxed each glass's atoms and volume at 0 K. The melts were cooled under a load, which was chosen to bring six trial glasses near their measured densities. So fast a quench leaves more disorder than a real glass has, and the composition may really crystallise or unmix.", "cell": "Number 4 of 6. One cell's values scatter about the glass's.", "atoms_in_the_cell": {"Ge": 21, "Sb": 28, "Si": 6, "Te": 45}, "structure": {"method": "A learned potential's quench, last relaxed in r²SCAN+rVV10 by our DFT code.", "cubic_cell_side_angstrom": 14.875, "positions_angstrom": {"Ge": [[10.65, 10.55, 6.32], [7.78, 1.36, 4.31], [10.66, 7.22, 0.39], [1.77, 13.34, 7.16], [5.22, 8.56, 5.57], [13.68, 12.38, 4.44], [2.73, 7.78, 9.1], [10.23, 3.45, 0.93], [1.51, 8.35, 2.93], [7.03, 1.96, 1.93], [8.41, 6.9, 7.04], [4.29, 5.82, 1.85], [1.18, 12.99, 4.78], [5.17, 7.8, 13.81], [1.2, 3.65, 3.33], [0.1, 12.04, 8.43], [3.36, 10.11, 6.07], [0.66, 4.27, 7.52], [3.07, 9.74, 10.61], [8.79, 4.95, 8.54], [0.13, 0.45, 11.52]], "Sb": [[14.87, 14.32, 0.53], [8.18, 8.02, 14.65], [8.67, 5.15, 11.21], [14.21, 9.61, 7.66], [1.97, 0.7, 8.7], [7.71, 14.64, 0.47], [4.41, 3.61, 9.39], [8.78, 10.69, 0.78], [2.71, 9.12, 13.18], [6.5, 9.45, 3.43], [0.71, 3.44, 14.13], [4.84, 6.29, 8.32], [12.7, 13.43, 8.74], [11.87, 13.55, 6.02], [6.83, 8.95, 7.67], [7.69, 6.89, 2.79], [4.24, 13.67, 13.36], [4.36, 6.01, 5.46], [10.58, 7.3, 3.1], [8.59, 12.31, 9.33], [8.62, 9.34, 12.1], [10.6, 2.25, 5.64], [1.62, 12.0, 10.62], [5.6, 10.59, 10.57], [12.85, 12.57, 1.86], [0.17, 11.03, 12.94], [13.41, 1.43, 5.51], [11.38, 0.1, 2.69]], "Si": [[8.31, 1.43, 9.69], [4.24, 0.17, 2.89], [12.26, 8.76, 14.37], [7.07, 0.12, 11.2], [1.12, 6.33, 10.18], [1.73, 8.77, 7.16]], "Te": [[10.43, 10.18, 2.98], [14.18, 2.72, 1.57], [4.58, 5.24, 14.04], [11.1, 10.98, 9.22], [13.0, 7.86, 12.04], [4.1, 12.15, 7.47], [13.89, 6.12, 8.84], [13.54, 2.59, 12.37], [13.74, 9.77, 4.83], [11.16, 4.15, 7.65], [9.96, 2.58, 11.25], [5.6, 11.07, 13.37], [10.91, 10.86, 13.69], [9.18, 14.7, 7.91], [10.75, 7.8, 6.48], [14.09, 9.29, 1.07], [14.18, 1.84, 8.24], [11.51, 5.02, 14.16], [14.11, 4.33, 5.17], [1.84, 12.15, 0.05], [2.7, 11.15, 3.77], [5.19, 13.25, 1.34], [6.16, 1.25, 13.26], [9.0, 13.53, 11.89], [7.25, 2.93, 7.89], [7.42, 5.32, 5.15], [5.58, 14.78, 4.97], [6.25, 7.75, 11.24], [2.12, 1.1, 13.25], [1.72, 0.18, 3.25], [10.24, 7.51, 10.63], [7.98, 11.08, 6.2], [4.19, 8.63, 1.81], [10.72, 0.97, 0.08], [7.75, 4.02, 0.46], [0.82, 7.03, 12.66], [4.43, 2.39, 1.74], [3.4, 2.42, 7.0], [13.41, 13.57, 12.98], [1.56, 5.85, 1.68], [5.04, 13.86, 10.27], [1.92, 3.99, 10.68], [8.83, 13.89, 3.34], [1.5, 6.98, 5.41], [11.12, 4.04, 3.34]]}}, "density": {"method": "The volume that VASP's r²SCAN+rVV10 gave after the learned potential's quench.", "known_error": "It was about 4% under the measured density in 32 chalcogenide glasses and films.", "g_per_cm3": 5.47}, "thermal_conductivity": {"method": "Calculated by the harmonic theory of Allen and Feldman, in r²SCAN+rVV10 without spin, by our plane-wave PAW DFT code. That relaxed the cell's atoms again at its volume, to 0.003 eV/Å, and found its force constants by perturbation theory, at 300 eV and Γ. They were interpolated to 4×4×4 wavevectors, with the long-ranged forces of the Born charges. A mode's diffusivity sums its couplings to the others by the heat flux, and we gave that sum's delta function a Gaussian's standard deviation of 0.31 meV, which is four spacings of the lower half of the modes. The modes have Bose–Einstein statistics, and the structure is frozen at every temperature. Anharmonicity, the long free paths of sound waves, any electrons' heat and a film's interfaces are left out.", "known_error": "It usually reads low, and it failed its check on changes. For about 35 chalcogenide glasses and films at room temperature, it gave a median of about 0.75 of the measured value, and 0.6 to 1.15 for eight in ten. Most bulk selenides read about 0.7, as did Ge₂Sb₂Te₅, the best-measured film, while one laboratory's films and two Te-rich glasses mostly read high. It followed the changes among bulk Ge–Ga–Se glasses, but among like tellurides it did worse than assuming none. Other temperatures are unchecked, and many such glasses soften or crystallise below 600 K.", "at_300_k_w_per_m_k": 0.14, "along_x_y_and_z_at_300_k_w_per_m_k": [0.148, 0.138, 0.135], "by_temperature_w_per_m_k": {"100 K": 0.132, "150 K": 0.137, "200 K": 0.139, "250 K": 0.14, "300 K": 0.14, "400 K": 0.141, "500 K": 0.141, "600 K": 0.141}}, "dielectric_response": {"method": "Perturbation theory in r²SCAN+rVV10 by our DFT code, on one shifted k-point, with the ions' part from the harmonic modes at Γ. One soft mode can dominate that part in a cell.", "known_error": "These weren't checked against measurements, and defect levels in a quenched cell's gap can inflate them. In 99 chalcogenide cells the electronic constant was a median 6% above that of a method in VASP, and the static one 9%. In this cell, the program warned that the k-points may be too few for this response.", "electronic_dielectric_constant": 18.9, "static_dielectric_constant": 30.7, "mean_born_charges_e": {"Ge": 1.5, "Sb": 1.64, "Si": 1.74, "Te": -1.95}}, "run_times": ["r²SCAN+rVV10 relaxation, perturbation theory with a field and Allen–Feldman sums in our DFT code (100 atoms): 2,679 s on 16 vCPUs (AMD EPYC)."]}